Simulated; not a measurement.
{"material": "ZrB₂ on Ge(111)", "family": "metallic compounds on silicon and germanium", "design": {"semiconductor": "Ge", "face": "(111)", "contact": "ZrB2"}, "name": "ZrB₂ on Ge(111)", "semiconductor": "Ge", "semiconductor_face": "(111)", "contact": "ZrB2", "contact_structure": "AlB₂ type", "contact_space_group": "P6/mmm", "spin": "none, so any magnetic order is left out", "terminating_element": null, "segregated_element": null, "method": "Periodic cells of alternating semiconductor and contact, each with two interfaces and its own orientation of the contact, which takes the strain. The learned potential PET-MAD chose each cell's endings and arrangement. Our DFT code then relaxed all but the semiconductor's middle in r²SCAN (PAW, 480 eV). A barrier joins r²SCAN's Fermi level to the bulk's HSE06 band edges through the electrostatic potential in that middle, with spin–orbit coupling in the valence edge. It and the interface energy are means of the cell's two interfaces. The interface energy is against the bulk semiconductor and the strained contact, whose strain energy is the learned potential's, at the chemical potentials given, which are in the middle of any range that is left free, and against the pure element for any added atoms. That with no reservoir has each cell at the potentials that favour it least, of those that the two crystals allow. A relaxation has settled once its forces are under 0.12 eV/Å and the next step promises under 0.03 eV, or once they are under 0.35 eV/Å and two steps have gained under 0.03 eV.", "check_against_measurements": {"summary": "This method failed its comparison with measurements on such contacts. Against published barriers of 12 compound contacts on Si and Ge, half of them sputtered nitrides and most with one reading, it was 0.30 eV off (root mean square). The difference between two contacts was 0.36 eV off, which is worse than the 0.26 eV of predicting none, and had the right sign in only 7 of 18 pairs that differ by 0.2 eV or more. Three of the nitrides, including the worst miss, had an amorphous layer at the interface, which the calculation lacks, but it fails without them too. SiGe and interface energies are unchecked. So these values are this method's, and aren't known to be a real contact's.", "properties": {}}, "known_limit": "In the comparison with measurements, six of the seven contacts on Ge whose electron barriers were calculated under 0.35 eV measure 0.49 to 0.60 eV. So a low calculated electron barrier on Ge, or a high one for holes, is probably not a real contact's.", "notes": ["every interface is clean and at 0 K; the search lets the outer 3 to 4 Å of each crystal mix, which for a reactive metal can take up most or all of the contact, as that may be only 11 Å thick", "the search is short and can miss the lowest arrangement, and the barriers have no image lowering or band bending", "the k-mesh is shifted to leave out the zone's centre, so states at a band's very edge aren't sampled; a negative barrier means that the Fermi level lies in the band, and its size is rough", "VASP supplied the band edges' small steps from the k-mesh to the true extrema, and the spin–orbit shift"], "caution": "Some of these results are doubtful; see the notes after them.", "electron_barrier_eV": 0.6, "hole_barrier_eV": 0.06, "hse06_band_gap_eV": 0.65, "interface_energy_J_per_m2": 1.7, "interface_energy_with_no_reservoir_J_per_m2": 3.05, "values_are": "means over the cells", "cells_without_a_result": 0, "barrier_standard_error_eV": 0.09, "barrier_standard_error_is": "from these cells' scatter", "chemical_potentials_against_the_elements_eV": {"Ge": 0.0, "Zr": -1.6, "B": -0.8}, "cells": [{"contact_face": "(10-10)", "contact_strains_percent": [5.6, -2.1], "area_angstrom2": 69.7, "formula": "B60Ge76Zr36", "electron_barrier_eV": 0.64, "hole_barrier_eV": 0.02, "interface_energy_J_per_m2": 1.49, "k_mesh": [4, 4, 1], "largest_force_eV_per_angstrom": 0.059, "relaxation_settled": true, "thickest_mixed_layer_angstrom": 0.0, "contact_atoms": 96, "contact_atoms_over_3.6_angstrom_from_the_semiconductors": 74, "structure_from_the_learned_potential": {"lattice_angstrom": [[0.0, 6.951, 0.0], [-10.033, -3.476, 0.0], [-5.024, -0.151, 40.626]], "species": ["Zr", "Zr", "Zr", "Zr", "Zr", "Zr", "B", "B", "B", "B", "B", "B", "B", "B", "B", "B", "B", "B", "Zr", "Zr", "Zr", "Zr", "Zr", "Zr", "Ge", "Ge", "Ge", "Ge", "Ge", "Ge", "Ge", "Ge", "Ge", "Ge", "Ge", "Ge", "Ge", "Ge", "Ge", "Ge", "Ge", "Ge", "Ge", "Ge", "Ge", "Ge", "Ge", "Ge", "Ge", "Ge", "Ge", "Ge", "Ge", "Ge", "Ge", "Ge", "Ge", "Ge", "Ge", "Ge", "Ge", "Ge", "Ge", "Ge", "Ge", "Ge", "Ge", "Ge", "Ge", "Ge", "Ge", "Ge", "Ge", "Ge", "Ge", "Ge", "Ge", "Ge", "Ge", "Ge", "Ge", "Ge", "Ge", "Ge", "Ge", "Ge", "Ge", "Ge", "Ge", "Ge", "Ge", "Ge", "Ge", "Ge", "Ge", "Ge", "Ge", "Ge", "Ge", "Ge", "Zr", "Zr", "Zr", "Zr", "Zr", "Zr", "B", "B", "B", "B", "B", "B", "B", "B", "B", "B", "B", "B", "Zr", "Zr", "Zr", "Zr", "Zr", "Zr", "B", "B", "B", "B", "B", "B", "B", "B", "B", "B", "B", "B", "Zr", "Zr", "Zr", "Zr", "Zr", "Zr", "B", "B", "B", "B", "B", "B", "B", "B", "B", "B", "B", "B", "Zr", "Zr", "Zr", "Zr", "Zr", "Zr", "B", "B", "B", "B", "B", "B", "B", "B", "B", "B", "B", "B"], "cartesian_positions_angstrom": [[-1.326, 2.857, -16.201], [-4.677, -0.619, -16.2], [-4.678, 2.853, -16.198], [-1.324, 6.329, -16.198], [-8.018, -0.622, -16.184], [-8.018, 2.849, -16.18], [-2.992, 1.128, -15.298], [-3.009, 4.604, -15.298], [-6.344, 4.6, -15.293], [-9.691, -2.351, -15.293], [-6.346, 1.105, -15.248], [-9.69, 1.106, -15.247], [-4.655, 4.601, -14.423], [-1.345, 1.125, -14.422], [-8.017, -2.355, -14.4], [-4.688, 1.101, -14.367], [-1.314, 4.576, -14.367], [-8.018, 1.089, -14.342], [-2.992, -0.6, -13.486], [-3.008, 2.875, -13.487], [-6.326, 2.908, -13.447], [-9.705, 2.909, -13.445], [-6.338, -0.686, -13.389], [-9.693, -0.685, -13.39], [-8.018, 1.273, -12.104], [-4.663, 1.256, -12.105], [-1.341, 4.729, -12.106], [-6.04, 4.451, -11.069], [-9.996, -2.497, -11.067], [-4.094, -0.876, -10.976], [-1.908, 2.597, -10.973], [-8.016, -0.876, -10.869], [-6.036, 3.596, -8.696], [-10.004, -3.356, -8.696], [-2.011, 3.452, -8.637], [-3.998, -0.022, -8.637], [-8.02, 0.013, -8.583], [-0.008, 4.698, -7.868], [-6.001, 1.223, -7.867], [-4.01, 4.637, -7.765], [-1.998, 1.16, -7.766], [-8.021, -2.28, -7.719], [-8.027, -2.317, -5.325], [-4.013, 4.634, -5.325], [-6.02, 1.158, -5.325], [0.0, 4.634, -5.325], [-2.007, 1.158, -5.325], [-6.02, -1.158, -4.506], [-2.007, 5.793, -4.506], [-4.013, 2.317, -4.506], [-8.027, 2.317, -4.506], [0.0, 2.317, -4.506], [-6.02, -1.158, -2.048], [-2.007, 5.793, -2.048], [-4.013, 2.317, -2.048], [-8.027, 2.317, -2.048], [0.0, 2.317, -2.048], [-4.013, 0.0, -1.229], [0.0, 6.951, -1.229], [-2.007, 3.476, -1.229], [-6.02, 3.476, -1.229], [-8.027, 0.0, -1.229], [-4.013, 0.0, 1.229], [0.0, 6.951, 1.229], [-2.007, 3.476, 1.229], [-6.02, 3.476, 1.229], [-8.027, 0.0, 1.229], [-2.007, 1.158, 2.048], [-8.027, -2.317, 2.048], [0.0, 4.634, 2.048], [-4.013, 4.634, 2.048], [-6.02, 1.158, 2.048], [-2.007, 1.158, 4.506], [-8.027, -2.317, 4.506], [0.0, 4.634, 4.506], [-4.013, 4.634, 4.506], [-6.02, 1.158, 4.506], [0.0, 2.317, 5.325], [-6.02, -1.158, 5.325], [-8.027, 2.317, 5.325], [-2.007, 5.793, 5.325], [-4.013, 2.317, 5.325], [-10.037, -1.135, 7.718], [-6.023, -1.135, 7.718], [-2.001, 5.808, 7.848], [-4.027, 2.331, 7.847], [-8.029, 2.358, 7.864], [-8.031, -0.016, 8.581], [-4.047, -0.035, 8.663], [-1.982, 3.441, 8.66], [-6.034, 3.561, 8.678], [-10.026, -3.39, 8.678], [-8.031, -1.036, 10.84], [-1.913, 2.433, 10.955], [-4.117, -1.045, 10.958], [-10.009, -2.655, 11.056], [-6.058, 4.294, 11.056], [-8.031, 1.107, 12.094], [-1.356, 4.565, 12.097], [-4.672, 1.092, 12.096], [-6.348, -0.838, 13.368], [-9.71, -0.838, 13.369], [-9.716, 2.75, 13.424], [-6.34, 2.75, 13.426], [-3.002, -0.754, 13.466], [-3.023, 2.722, 13.468], [-8.029, 0.933, 14.329], [-1.324, 4.422, 14.355], [-4.699, 0.946, 14.356], [-8.028, -2.511, 14.382], [-1.358, 0.969, 14.405], [-4.666, 4.444, 14.406], [-6.357, 0.949, 15.234], [-9.7, 0.949, 15.233], [-6.354, 4.445, 15.276], [-9.702, -2.507, 15.276], [-3.02, 4.448, 15.282], [-3.003, 0.972, 15.283], [-8.028, 2.694, 16.163], [-8.028, -0.777, 16.166], [-4.688, 2.699, 16.182], [-1.334, 6.175, 16.182], [-4.686, -0.773, 16.183], [-1.336, 2.702, 16.183], [-9.696, -2.511, 17.107], [-9.696, 0.958, 17.087], [-3.012, 0.964, 17.11], [-3.008, 4.44, 17.11], [-6.359, 0.958, 17.087], [-6.358, 4.44, 17.107], [-1.339, 0.964, 18.031], [-1.338, 4.438, 18.026], [-4.684, 0.962, 18.025], [-4.683, 4.44, 18.032], [-8.028, 0.96, 18.014], [-8.027, -2.513, 18.025], [-3.01, -0.774, 18.936], [-3.011, 2.702, 18.936], [-6.355, -0.773, 18.93], [-6.355, 2.7, 18.926], [-9.699, -0.773, 18.93], [-9.699, 2.699, 18.926], [-1.337, 0.963, 19.843], [-1.335, 4.44, 19.843], [-4.685, 0.963, 19.841], [-4.682, 4.439, 19.844], [-8.027, 0.964, 19.836], [-8.026, -2.512, 19.839], [-3.01, 0.964, 20.772], [-3.01, 4.44, 20.776], [-6.354, 0.964, 20.767], [-6.352, 4.44, 20.77], [-9.702, 0.965, 20.769], [-9.699, -2.512, 20.768], [-4.681, -0.775, 21.682], [-4.682, 2.704, 21.678], [-8.025, -0.772, 21.672], [-8.027, 2.703, 21.672], [-1.337, 2.704, 21.678], [-1.337, 6.176, 21.682], [-3.009, 0.965, 22.586], [-3.009, 4.438, 22.597], [-6.354, 0.966, 22.58], [-6.353, 4.44, 22.586], [-9.698, 0.964, 22.586], [-9.698, -2.51, 22.58], [-4.678, 0.968, 23.503], [-4.678, 4.437, 23.526], [-8.028, 0.967, 23.502], [-8.023, -2.509, 23.502], [-1.341, 4.437, 23.525], [-1.34, 0.968, 23.503]]}, "structure_relaxed_in_r2scan": {"lattice_angstrom": [[0.0, 6.951, 0.0], [-10.033, -3.476, 0.0], [-5.024, -0.144, 40.603]], "species": ["Zr", "Zr", "Zr", "Zr", "Zr", "Zr", "B", "B", "B", "B", "B", "B", "B", "B", "B", "B", "B", "B", "Zr", "Zr", "Zr", "Zr", "Zr", "Zr", "Ge", "Ge", "Ge", "Ge", "Ge", "Ge", "Ge", "Ge", "Ge", "Ge", "Ge", "Ge", "Ge", "Ge", "Ge", "Ge", "Ge", "Ge", "Ge", "Ge", "Ge", "Ge", "Ge", "Ge", "Ge", "Ge", "Ge", "Ge", "Ge", "Ge", "Ge", "Ge", "Ge", "Ge", "Ge", "Ge", "Ge", "Ge", "Ge", "Ge", "Ge", "Ge", "Ge", "Ge", "Ge", "Ge", "Ge", "Ge", "Ge", "Ge", "Ge", "Ge", "Ge", "Ge", "Ge", "Ge", "Ge", "Ge", "Ge", "Ge", "Ge", "Ge", "Ge", "Ge", "Ge", "Ge", "Ge", "Ge", "Ge", "Ge", "Ge", "Ge", "Ge", "Ge", "Ge", "Ge", "Zr", "Zr", "Zr", "Zr", "Zr", "Zr", "B", "B", "B", "B", "B", "B", "B", "B", "B", "B", "B", "B", "Zr", "Zr", "Zr", "Zr", "Zr", "Zr", "B", "B", "B", "B", "B", "B", "B", "B", "B", "B", "B", "B", "Zr", "Zr", "Zr", "Zr", "Zr", "Zr", "B", "B", "B", "B", "B", "B", "B", "B", "B", "B", "B", "B", "Zr", "Zr", "Zr", "Zr", "Zr", "Zr", "B", "B", "B", "B", "B", "B", "B", "B", "B", "B", "B", "B"], "cartesian_positions_angstrom": [[-1.326, 2.843, -16.191], [-4.679, -0.63, -16.184], [-4.672, 2.841, -16.18], [-1.333, 6.318, -16.178], [-8.019, -0.641, -16.174], [-8.02, 2.844, -16.174], [-2.999, 1.118, -15.287], [-3.005, 4.591, -15.284], [-6.345, 4.587, -15.281], [-9.694, -2.363, -15.285], [-6.349, 1.09, -15.247], [-9.693, 1.091, -15.248], [-4.658, 4.589, -14.402], [-1.35, 1.115, -14.404], [-8.025, -2.361, -14.385], [-4.687, 1.093, -14.361], [-1.32, 4.563, -14.361], [-8.019, 1.07, -14.352], [-2.992, -0.606, -13.464], [-3.013, 2.863, -13.474], [-6.334, 2.911, -13.43], [-9.7, 2.914, -13.436], [-6.337, -0.705, -13.372], [-9.709, -0.709, -13.378], [-8.033, 1.246, -12.105], [-4.677, 1.292, -12.044], [-1.332, 4.758, -12.032], [-6.059, 4.468, -11.049], [-9.99, -2.487, -11.048], [-4.12, -0.861, -10.954], [-1.894, 2.604, -10.955], [-8.017, -0.881, -10.846], [-6.036, 3.599, -8.674], [-10.009, -3.354, -8.673], [-2.01, 3.457, -8.625], [-4.004, -0.016, -8.626], [-8.026, 0.022, -8.573], [-0.013, 4.689, -7.863], [-6.001, 1.214, -7.865], [-4.011, 4.632, -7.766], [-1.999, 1.156, -7.765], [-8.023, -2.28, -7.72], [-8.027, -2.317, -5.325], [-4.013, 4.634, -5.325], [-6.02, 1.158, -5.325], [0.0, 4.634, -5.325], [-2.007, 1.158, -5.325], [-6.02, -1.158, -4.506], [-2.007, 5.793, -4.506], [-4.013, 2.317, -4.506], [-8.027, 2.317, -4.506], [0.0, 2.317, -4.506], [-6.02, -1.158, -2.048], [-2.007, 5.793, -2.048], [-4.013, 2.317, -2.048], [-8.027, 2.317, -2.048], [0.0, 2.317, -2.048], [-4.013, 0.0, -1.229], [0.0, 6.951, -1.229], [-2.007, 3.476, -1.229], [-6.02, 3.476, -1.229], [-8.027, 0.0, -1.229], [-4.013, 0.0, 1.229], [0.0, 6.951, 1.229], [-2.007, 3.476, 1.229], [-6.02, 3.476, 1.229], [-8.027, 0.0, 1.229], [-2.007, 1.158, 2.048], [-8.027, -2.317, 2.048], [0.0, 4.634, 2.048], [-4.013, 4.634, 2.048], [-6.02, 1.158, 2.048], [-2.007, 1.158, 4.506], [-8.027, -2.317, 4.506], [0.0, 4.634, 4.506], [-4.013, 4.634, 4.506], [-6.02, 1.158, 4.506], [0.0, 2.317, 5.325], [-6.02, -1.158, 5.325], [-8.027, 2.317, 5.325], [-2.007, 5.793, 5.325], [-4.013, 2.317, 5.325], [-10.04, -1.136, 7.719], [-6.022, -1.135, 7.719], [-2.001, 5.809, 7.849], [-4.024, 2.334, 7.846], [-8.03, 2.361, 7.867], [-8.03, -0.017, 8.552], [-4.05, -0.032, 8.644], [-1.975, 3.44, 8.649], [-6.025, 3.558, 8.67], [-10.027, -3.394, 8.67], [-8.021, -1.023, 10.812], [-1.891, 2.451, 10.942], [-4.135, -1.006, 10.938], [-9.988, -2.628, 11.05], [-6.068, 4.327, 11.05], [-8.035, 1.095, 12.093], [-1.349, 4.603, 12.032], [-4.682, 1.14, 12.036], [-6.345, -0.854, 13.36], [-9.72, -0.855, 13.365], [-9.702, 2.763, 13.429], [-6.345, 2.762, 13.425], [-2.997, -0.755, 13.452], [-3.02, 2.718, 13.461], [-8.027, 0.922, 14.346], [-1.324, 4.418, 14.357], [-4.696, 0.946, 14.358], [-8.03, -2.509, 14.377], [-1.359, 0.968, 14.397], [-4.666, 4.444, 14.395], [-6.357, 0.943, 15.241], [-9.699, 0.944, 15.243], [-6.351, 4.439, 15.274], [-9.702, -2.511, 15.275], [-3.014, 4.443, 15.276], [-3.008, 0.97, 15.277], [-8.028, 2.697, 16.164], [-8.027, -0.787, 16.169], [-4.679, 2.696, 16.172], [-1.34, 6.172, 16.171], [-4.687, -0.777, 16.176], [-1.332, 2.698, 16.182], [-9.693, -2.514, 17.099], [-9.695, 0.95, 17.079], [-3.014, 0.958, 17.099], [-3.007, 4.436, 17.098], [-6.357, 0.953, 17.077], [-6.362, 4.437, 17.099], [-1.341, 0.96, 18.025], [-1.337, 4.435, 18.021], [-4.683, 0.96, 18.02], [-4.681, 4.438, 18.025], [-8.028, 0.957, 18.009], [-8.027, -2.516, 18.021], [-3.007, -0.778, 18.928], [-3.012, 2.698, 18.93], [-6.353, -0.78, 18.926], [-6.358, 2.695, 18.917], [-9.698, -0.777, 18.924], [-9.701, 2.694, 18.921], [-1.338, 0.959, 19.838], [-1.335, 4.436, 19.836], [-4.685, 0.96, 19.833], [-4.685, 4.436, 19.838], [-8.027, 0.961, 19.828], [-8.027, -2.516, 19.833], [-3.01, 0.959, 20.764], [-3.011, 4.437, 20.77], [-6.352, 0.959, 20.759], [-6.353, 4.436, 20.762], [-9.703, 0.96, 20.763], [-9.701, -2.515, 20.761], [-4.683, -0.78, 21.676], [-4.681, 2.698, 21.674], [-8.027, -0.777, 21.669], [-8.028, 2.699, 21.668], [-1.336, 2.699, 21.673], [-1.34, 6.17, 21.679], [-3.01, 0.961, 22.575], [-3.012, 4.435, 22.588], [-6.356, 0.963, 22.571], [-6.354, 4.437, 22.576], [-9.7, 0.962, 22.577], [-9.696, -2.512, 22.573], [-4.676, 0.964, 23.496], [-4.68, 4.428, 23.52], [-8.03, 0.96, 23.497], [-8.023, -2.513, 23.498], [-1.339, 4.429, 23.52], [-1.346, 0.964, 23.499]]}}, {"contact_face": "(0001)", "contact_strains_percent": [-3.2, -3.2], "area_angstrom2": 97.6, "formula": "B96Ge107Zr61", "electron_barrier_eV": 0.43, "hole_barrier_eV": 0.22, "interface_energy_J_per_m2": 1.94, "rough_electron_barriers_at_the_semiconductors_upper_and_lower_faces_from_the_field_in_its_middle_eV": [0.23, 0.63], "depth_of_the_deepest_atom_whose_bonding_differs_from_the_bulks_angstrom": 4.1, "k_mesh": [4, 4, 1], "largest_force_eV_per_angstrom": 0.089, "relaxation_settled": true, "thickest_mixed_layer_angstrom": 0.9, "contact_atoms": 157, "contact_atoms_over_3.6_angstrom_from_the_semiconductors": 132, "structure_from_the_learned_potential": {"lattice_angstrom": [[-2.007, 10.427, 0.0], [-8.027, -6.951, 0.0], [2.591, 3.557, 41.243]], "species": ["B", "B", "B", "B", "B", "B", "B", "B", "B", "B", "B", "B", "B", "B", "B", "B", "B", "B", "B", "B", "B", "B", "B", "B", "Zr", "Zr", "Zr", "Zr", "Zr", "Zr", "Zr", "Zr", "Zr", "Zr", "Zr", "Zr", "Ge", "Ge", "Ge", "Ge", "Ge", "Ge", "Ge", "Ge", "Ge", "Ge", "Ge", "Ge", "Ge", "Ge", "Ge", "Ge", "Ge", "Ge", "Ge", "Ge", "Ge", "Ge", "Ge", "Ge", "Ge", "Ge", "Ge", "Ge", "Ge", "Ge", "Ge", "Ge", "Ge", "Ge", "Ge", "Ge", "Ge", "Ge", "Ge", "Ge", "Ge", "Ge", "Ge", "Ge", "Ge", "Ge", "Ge", "Ge", "Ge", "Ge", "Ge", "Ge", "Ge", "Ge", "Ge", "Ge", "Ge", "Ge", "Ge", "Ge", "Ge", "Ge", "Ge", "Ge", "Ge", "Ge", "Ge", "Ge", "Ge", "Ge", "Ge", "Ge", "Ge", "Ge", "Ge", "Ge", "Ge", "Ge", "Ge", "Ge", "Ge", "Ge", "Ge", "Ge", "Ge", "Ge", "Ge", "Ge", "Ge", "Ge", "Ge", "Ge", "Ge", "Ge", "Ge", "Ge", "Zr", "Ge", "Ge", "Ge", "Ge", "Ge", "Ge", "Ge", "Ge", "Ge", "Ge", "Ge", "Zr", "Zr", "Zr", "Zr", "Zr", "Zr", "Zr", "Zr", "Zr", "Zr", "Zr", "Zr", "B", "B", "B", "B", "B", "B", "B", "B", "B", "B", "B", "B", "B", "B", "B", "B", "B", "B", "B", "B", "B", "B", "B", "B", "Zr", "Zr", "Zr", "Zr", "Zr", "Zr", "Zr", "Zr", "Zr", "Zr", "Zr", "Zr", "B", "B", "B", "B", "B", "B", "B", "B", "B", "B", "B", "B", "B", "B", "B", "B", "B", "B", "B", "B", "B", "B", "B", "B", "Zr", "Zr", "Zr", "Zr", "Zr", "Zr", "Zr", "Zr", "Zr", "Zr", "Zr", "Zr", "B", "B", "B", "B", "B", "B", "B", "B", "B", "B", "B", "B", "B", "B", "B", "B", "B", "B", "B", "B", "B", "B", "B", "B", "Zr", "Zr", "Zr", "Zr", "Zr", "Zr", "Zr", "Zr", "Zr", "Zr", "Zr", "Zr"], "cartesian_positions_angstrom": [[-6.028, 1.148, -15.206], [-7.713, 1.728, -15.2], [-5.697, -0.59, -15.189], [-4.01, -1.172, -15.181], [-4.685, 2.309, -15.184], [-8.047, 3.471, -15.183], [-9.052, 0.559, -15.174], [-2.695, 8.088, -15.167], [-1.019, -0.585, -15.168], [-2.684, -0.007, -15.168], [-5.026, 4.059, -15.169], [-6.705, 4.633, -15.17], [-3.678, -2.912, -15.162], [-3.018, 1.735, -15.168], [-7.705, -6.375, -15.162], [-7.033, -1.741, -15.161], [-4.024, 6.938, -15.15], [-5.027, -4.071, -15.155], [-8.708, -1.166, -15.152], [-3.692, 5.209, -15.145], [-8.032, -4.636, -15.145], [-6.697, -3.492, -15.145], [-1.68, 2.899, -15.14], [-2.017, 4.627, -15.138], [-6.367, 2.876, -13.498], [-9.392, 2.287, -13.458], [-5.336, -2.315, -13.451], [-1.353, 1.174, -13.41], [-4.371, 0.544, -13.438], [-7.355, 0.054, -13.424], [-3.39, 3.455, -13.388], [-2.324, -1.739, -13.375], [-8.335, -2.874, -13.368], [-5.381, 5.79, -13.341], [-2.358, 6.341, -13.33], [-6.363, -5.261, -13.346], [-7.933, 2.62, -11.211], [-5.745, 1.323, -11.163], [-6.367, -1.182, -11.159], [-7.977, -4.553, -11.162], [-3.164, 1.662, -11.144], [-3.682, -1.019, -11.066], [-5.771, 4.218, -11.087], [-0.528, -0.086, -11.071], [-4.016, 7.05, -11.082], [-8.906, -0.082, -11.056], [-5.448, -3.854, -11.055], [-1.943, 4.057, -11.026], [-6.004, 1.167, -7.964], [-3.955, -0.117, -8.68], [-8.13, 0.015, -8.672], [-5.956, 3.588, -8.662], [-0.075, -0.013, -8.628], [-5.948, -3.52, -8.629], [-1.987, 3.572, -8.595], [-4.011, 6.962, -8.613], [-2.038, 1.198, -7.813], [-7.972, -2.296, -7.804], [-8.044, 4.606, -7.806], [-2.043, 8.127, -7.755], [-3.984, 4.684, -7.748], [-3.994, -2.365, -7.728], [-8.027, -2.317, -5.325], [-2.007, 8.11, -5.325], [-6.02, 1.158, -5.325], [-8.027, 4.634, -5.325], [-2.007, 1.158, -5.325], [-4.013, 4.634, -5.325], [-4.013, -2.317, -5.325], [-6.02, -1.158, -4.506], [-8.027, 2.317, -4.506], [-4.013, 2.317, -4.506], [-6.02, 5.793, -4.506], [-8.027, -4.634, -4.506], [-2.007, 5.793, -4.506], [-2.007, -1.158, -4.506], [-6.02, -1.158, -2.048], [-8.027, 2.317, -2.048], [-4.013, 2.317, -2.048], [-6.02, 5.793, -2.048], [-8.027, -4.634, -2.048], [-2.007, 5.793, -2.048], [-2.007, -1.158, -2.048], [-4.013, 0.0, -1.229], [-6.02, 3.476, -1.229], [-2.007, 3.476, -1.229], [-4.013, 6.951, -1.229], [-6.02, -3.476, -1.229], [-8.027, 0.0, -1.229], [-2.007, 10.427, -1.229], [-4.013, 0.0, 1.229], [-6.02, 3.476, 1.229], [-2.007, 3.476, 1.229], [-4.013, 6.951, 1.229], [-6.02, -3.476, 1.229], [-8.027, 0.0, 1.229], [0.0, 0.0, 1.229], [-2.007, 1.158, 2.048], [-4.013, 4.634, 2.048], [-8.027, -2.317, 2.048], [-2.007, 8.11, 2.048], [-4.013, -2.317, 2.048], [-6.02, 1.158, 2.048], [-8.027, 4.634, 2.048], [-2.007, 1.158, 4.506], [-4.013, 4.634, 4.506], [-8.027, -2.317, 4.506], [-2.007, 8.11, 4.506], [-4.013, -2.317, 4.506], [-6.02, 1.158, 4.506], [-8.027, 4.634, 4.506], [-8.027, -4.634, 5.325], [-2.007, 5.793, 5.325], [-6.02, -1.158, 5.325], [-8.027, 2.317, 5.325], [-2.007, -1.158, 5.325], [-4.013, 2.317, 5.325], [-6.02, 5.793, 5.325], [-5.958, -1.162, 7.737], [-4.081, 2.281, 7.751], [-2.024, -1.097, 7.76], [-7.995, -4.592, 7.811], [-5.998, 5.755, 7.817], [-8.078, 2.315, 7.822], [-2.013, 5.81, 7.818], [-5.938, -3.425, 8.626], [-0.058, 0.058, 8.629], [-4.027, 0.004, 8.648], [-6.051, 3.402, 8.653], [-2.079, 3.339, 8.648], [-7.861, 0.006, 8.692], [-4.088, 7.07, 8.687], [-1.755, 5.638, 10.509], [-5.462, -3.122, 11.046], [-0.386, 0.333, 11.07], [-4.559, 7.689, 11.079], [-2.497, 2.736, 11.09], [-6.111, 2.976, 11.099], [-4.173, -0.072, 11.112], [-8.026, 4.73, 11.153], [-7.267, 0.027, 11.17], [-8.093, -3.292, 11.22], [-4.239, 4.913, 11.265], [-1.814, 8.202, 11.284], [-5.781, 0.679, 13.358], [-7.832, 2.945, 13.354], [-2.772, 1.198, 13.371], [-6.737, 5.833, 13.376], [-6.819, -2.212, 13.39], [-3.795, -1.689, 13.374], [-7.789, -5.123, 13.388], [-1.797, 4.14, 13.423], [-3.713, 6.467, 13.454], [-2.806, 9.346, 13.492], [-8.796, 0.065, 13.505], [-4.764, 3.521, 13.504], [-6.445, -3.984, 15.141], [-8.122, 4.703, 15.151], [-5.114, -2.832, 15.156], [-5.447, -1.087, 15.165], [-6.462, 4.118, 15.166], [-1.436, 2.392, 15.171], [-8.121, -3.404, 15.172], [-4.117, 0.064, 15.172], [-9.461, 3.552, 15.174], [-5.447, 7.016, 15.176], [-6.13, 2.38, 15.178], [-1.107, 0.66, 15.178], [-7.454, 1.234, 15.187], [-4.442, 1.79, 15.185], [-5.11, 5.282, 15.186], [-7.11, -0.505, 15.187], [-3.098, 2.953, 15.192], [-8.454, -1.675, 15.194], [-2.457, -0.508, 15.19], [-9.13, 1.816, 15.201], [-4.124, 8.179, 15.201], [-3.439, 4.705, 15.209], [-2.101, 5.859, 15.22], [-2.44, 7.607, 15.222], [-6.79, 5.862, 16.98], [-5.782, 0.647, 16.991], [-6.78, -2.251, 16.984], [-7.786, -5.141, 16.981], [-2.776, 9.346, 16.996], [-7.789, 2.971, 16.992], [-8.787, 0.072, 17.003], [-1.765, 4.12, 16.999], [-2.773, 1.227, 16.992], [-3.782, -1.67, 16.988], [-3.781, 6.441, 17.004], [-4.783, 3.542, 16.989], [-5.116, 5.282, 18.811], [-6.452, 4.125, 18.809], [-4.11, 0.069, 18.809], [-5.448, -1.089, 18.809], [-5.114, -2.828, 18.808], [-6.45, -3.985, 18.807], [-8.123, 4.705, 18.807], [-9.461, 3.548, 18.81], [-9.127, 1.809, 18.812], [-2.438, 7.602, 18.814], [-6.117, 2.387, 18.81], [-7.453, 1.23, 18.811], [-7.118, -0.511, 18.811], [-8.455, -1.668, 18.811], [-8.121, -3.407, 18.809], [-1.433, 2.386, 18.81], [-1.1, 0.65, 18.81], [-2.439, -0.509, 18.811], [-4.112, 8.181, 18.812], [-5.45, 7.021, 18.81], [-2.103, 5.862, 18.813], [-3.442, 4.703, 18.812], [-3.107, 2.965, 18.811], [-4.445, 1.807, 18.81], [-6.786, 5.864, 20.628], [-5.782, 0.65, 20.628], [-6.784, -2.246, 20.628], [-7.788, -5.142, 20.628], [-2.772, 9.34, 20.63], [-7.788, 2.968, 20.629], [-8.79, 0.072, 20.628], [-1.767, 4.126, 20.628], [-2.772, 1.229, 20.628], [-3.776, -1.666, 20.629], [-3.776, 6.443, 20.628], [-4.779, 3.546, 20.629], [-5.114, 5.284, 22.445], [-6.452, 4.126, 22.447], [-4.11, 0.071, 22.449], [-5.448, -1.086, 22.45], [-5.114, -2.825, 22.448], [-6.451, -3.983, 22.448], [-8.123, 4.704, 22.448], [-9.46, 3.547, 22.449], [-9.125, 1.809, 22.45], [-2.436, 7.603, 22.447], [-6.117, 2.386, 22.449], [-7.453, 1.23, 22.45], [-7.118, -0.507, 22.45], [-8.455, -1.665, 22.448], [-8.121, -3.404, 22.448], [-1.433, 2.387, 22.447], [-1.099, 0.65, 22.448], [-2.437, -0.508, 22.449], [-4.11, 8.182, 22.448], [-5.448, 7.023, 22.446], [-2.101, 5.865, 22.446], [-3.44, 4.705, 22.445], [-3.105, 2.966, 22.446], [-4.444, 1.807, 22.448], [-6.79, 5.865, 24.265], [-5.782, 0.652, 24.279], [-6.782, -2.24, 24.273], [-7.787, -5.144, 24.268], [-2.77, 9.341, 24.271], [-7.79, 2.964, 24.272], [-8.786, 0.078, 24.274], [-1.763, 4.128, 24.258], [-2.77, 1.226, 24.272], [-3.777, -1.661, 24.268], [-3.774, 6.449, 24.258], [-4.782, 3.543, 24.26]]}, "structure_relaxed_in_r2scan": {"lattice_angstrom": [[-2.007, 10.427, 0.0], [-8.027, -6.951, 0.0], [2.609, 3.551, 41.238]], "species": ["B", "B", "B", "B", "B", "B", "B", "B", "B", "B", "B", "B", "B", "B", "B", "B", "B", "B", "B", "B", "B", "B", "B", "B", "Zr", "Zr", "Zr", "Zr", "Zr", "Zr", "Zr", "Zr", "Zr", "Zr", "Zr", "Zr", "Ge", "Ge", "Ge", "Ge", "Ge", "Ge", "Ge", "Ge", "Ge", "Ge", "Ge", "Ge", "Ge", "Ge", "Ge", "Ge", "Ge", "Ge", "Ge", "Ge", "Ge", "Ge", "Ge", "Ge", "Ge", "Ge", "Ge", "Ge", "Ge", "Ge", "Ge", "Ge", "Ge", "Ge", "Ge", "Ge", "Ge", "Ge", "Ge", "Ge", "Ge", "Ge", "Ge", "Ge", "Ge", "Ge", "Ge", "Ge", "Ge", "Ge", "Ge", "Ge", "Ge", "Ge", "Ge", "Ge", "Ge", "Ge", "Ge", "Ge", "Ge", "Ge", "Ge", "Ge", "Ge", "Ge", "Ge", "Ge", "Ge", "Ge", "Ge", "Ge", "Ge", "Ge", "Ge", "Ge", "Ge", "Ge", "Ge", "Ge", "Ge", "Ge", "Ge", "Ge", "Ge", "Ge", "Ge", "Ge", "Ge", "Ge", "Ge", "Ge", "Ge", "Ge", "Ge", "Ge", "Zr", "Ge", "Ge", "Ge", "Ge", "Ge", "Ge", "Ge", "Ge", "Ge", "Ge", "Ge", "Zr", "Zr", "Zr", "Zr", "Zr", "Zr", "Zr", "Zr", "Zr", "Zr", "Zr", "Zr", "B", "B", "B", "B", "B", "B", "B", "B", "B", "B", "B", "B", "B", "B", "B", "B", "B", "B", "B", "B", "B", "B", "B", "B", "Zr", "Zr", "Zr", "Zr", "Zr", "Zr", "Zr", "Zr", "Zr", "Zr", "Zr", "Zr", "B", "B", "B", "B", "B", "B", "B", "B", "B", "B", "B", "B", "B", "B", "B", "B", "B", "B", "B", "B", "B", "B", "B", "B", "Zr", "Zr", "Zr", "Zr", "Zr", "Zr", "Zr", "Zr", "Zr", "Zr", "Zr", "Zr", "B", "B", "B", "B", "B", "B", "B", "B", "B", "B", "B", "B", "B", "B", "B", "B", "B", "B", "B", "B", "B", "B", "B", "B", "Zr", "Zr", "Zr", "Zr", "Zr", "Zr", "Zr", "Zr", "Zr", "Zr", "Zr", "Zr"], "cartesian_positions_angstrom": [[-6.039, 1.139, -15.21], [-7.722, 1.718, -15.199], [-5.705, -0.602, -15.192], [-4.023, -1.187, -15.188], [-4.695, 2.3, -15.189], [-8.055, 3.458, -15.183], [-9.063, 0.556, -15.18], [-2.706, 8.082, -15.166], [-1.034, -0.596, -15.166], [-2.694, -0.021, -15.168], [-5.031, 4.048, -15.179], [-6.709, 4.62, -15.17], [-3.688, -2.924, -15.167], [-3.026, 1.72, -15.176], [-7.722, -6.39, -15.162], [-7.044, -1.756, -15.173], [-4.034, 6.928, -15.154], [-5.034, -4.085, -15.164], [-8.722, -1.172, -15.162], [-3.7, 5.203, -15.154], [-8.048, -4.655, -15.151], [-6.707, -3.504, -15.156], [-1.69, 2.882, -15.152], [-2.025, 4.622, -15.157], [-6.371, 2.872, -13.49], [-9.405, 2.285, -13.451], [-5.35, -2.341, -13.452], [-1.374, 1.147, -13.362], [-4.377, 0.541, -13.447], [-7.365, 0.014, -13.442], [-3.374, 3.464, -13.42], [-2.356, -1.767, -13.372], [-8.369, -2.899, -13.399], [-5.38, 5.772, -13.346], [-2.364, 6.349, -13.333], [-6.378, -5.257, -13.369], [-7.942, 2.595, -11.19], [-5.834, 1.254, -11.154], [-6.306, -1.203, -11.112], [-7.982, -4.491, -11.142], [-3.391, 1.867, -11.092], [-3.491, -0.813, -11.058], [-5.945, 4.3, -11.061], [-0.43, -0.036, -11.002], [-4.038, 7.007, -11.097], [-8.865, -0.19, -11.049], [-5.374, -3.884, -11.064], [-1.993, 4.237, -11.061], [-6.001, 1.15, -7.979], [-3.926, -0.102, -8.661], [-8.116, -0.02, -8.655], [-5.969, 3.573, -8.658], [-0.041, -0.008, -8.564], [-5.954, -3.514, -8.641], [-1.988, 3.556, -8.634], [-4.015, 6.954, -8.616], [-2.021, 1.196, -7.793], [-7.977, -2.318, -7.798], [-8.019, 4.614, -7.785], [-2.035, 8.107, -7.757], [-3.982, 4.664, -7.756], [-3.99, -2.356, -7.741], [-8.027, -2.317, -5.325], [-2.007, 8.11, -5.325], [-6.02, 1.158, -5.325], [-8.027, 4.634, -5.325], [-2.007, 1.158, -5.325], [-4.013, 4.634, -5.325], [-4.013, -2.317, -5.325], [-6.02, -1.158, -4.506], [-8.027, 2.317, -4.506], [-4.013, 2.317, -4.506], [-6.02, 5.793, -4.506], [-8.027, -4.634, -4.506], [-2.007, 5.793, -4.506], [-2.007, -1.158, -4.506], [-6.02, -1.158, -2.048], [-8.027, 2.317, -2.048], [-4.013, 2.317, -2.048], [-6.02, 5.793, -2.048], [-8.027, -4.634, -2.048], [-2.007, 5.793, -2.048], [-2.007, -1.158, -2.048], [-4.013, 0.0, -1.229], [-6.02, 3.476, -1.229], [-2.007, 3.476, -1.229], [-4.013, 6.951, -1.229], [-6.02, -3.476, -1.229], [-8.027, 0.0, -1.229], [-2.007, 10.427, -1.229], [-4.013, 0.0, 1.229], [-6.02, 3.476, 1.229], [-2.007, 3.476, 1.229], [-4.013, 6.951, 1.229], [-6.02, -3.476, 1.229], [-8.027, 0.0, 1.229], [0.0, 0.0, 1.229], [-2.007, 1.158, 2.048], [-4.013, 4.634, 2.048], [-8.027, -2.317, 2.048], [-2.007, 8.11, 2.048], [-4.013, -2.317, 2.048], [-6.02, 1.158, 2.048], [-8.027, 4.634, 2.048], [-2.007, 1.158, 4.506], [-4.013, 4.634, 4.506], [-8.027, -2.317, 4.506], [-2.007, 8.11, 4.506], [-4.013, -2.317, 4.506], [-6.02, 1.158, 4.506], [-8.027, 4.634, 4.506], [-8.027, -4.634, 5.325], [-2.007, 5.793, 5.325], [-6.02, -1.158, 5.325], [-8.027, 2.317, 5.325], [-2.007, -1.158, 5.325], [-4.013, 2.317, 5.325], [-6.02, 5.793, 5.325], [-5.994, -1.149, 7.756], [-4.065, 2.307, 7.758], [-2.048, -1.094, 7.758], [-8.009, -4.589, 7.8], [-6.042, 5.768, 7.804], [-8.09, 2.347, 7.805], [-2.036, 5.821, 7.754], [-5.98, -3.425, 8.644], [-0.075, 0.055, 8.635], [-4.037, 0.026, 8.645], [-6.052, 3.428, 8.643], [-2.052, 3.363, 8.657], [-7.914, 0.054, 8.668], [-4.148, 7.071, 8.666], [-2.038, 5.809, 10.383], [-5.571, -3.178, 11.096], [-0.471, 0.351, 11.077], [-4.524, 7.666, 11.105], [-2.368, 2.776, 11.107], [-6.114, 2.954, 11.092], [-4.089, 0.055, 11.116], [-8.072, 4.693, 11.212], [-7.27, 0.094, 11.122], [-8.11, -2.612, 11.284], [-4.263, 4.828, 11.29], [-1.835, 8.25, 11.272], [-5.763, 0.629, 13.384], [-7.802, 2.935, 13.42], [-2.764, 1.207, 13.377], [-6.749, 5.821, 13.431], [-6.732, -2.261, 13.525], [-3.759, -1.686, 13.375], [-7.774, -5.128, 13.42], [-1.778, 4.126, 13.465], [-3.734, 6.428, 13.469], [-2.775, 9.347, 13.515], [-8.78, 0.032, 13.474], [-4.782, 3.495, 13.53], [-6.426, -4.005, 15.21], [-8.112, 4.686, 15.197], [-5.08, -2.848, 15.214], [-5.418, -1.099, 15.209], [-6.448, 4.096, 15.212], [-1.426, 2.376, 15.206], [-8.108, -3.419, 15.219], [-4.096, 0.052, 15.195], [-9.453, 3.54, 15.205], [-5.427, 7.004, 15.207], [-6.116, 2.354, 15.214], [-1.094, 0.65, 15.206], [-7.443, 1.204, 15.206], [-4.43, 1.773, 15.211], [-5.098, 5.262, 15.226], [-7.094, -0.526, 15.22], [-3.095, 2.938, 15.219], [-8.437, -1.689, 15.231], [-2.437, -0.519, 15.206], [-9.118, 1.793, 15.221], [-4.104, 8.17, 15.22], [-3.432, 4.683, 15.232], [-2.089, 5.846, 15.231], [-2.426, 7.59, 15.23], [-6.774, 5.846, 17.024], [-5.768, 0.632, 17.029], [-6.768, -2.266, 17.025], [-7.776, -5.16, 17.024], [-2.763, 9.328, 17.027], [-7.779, 2.952, 17.024], [-8.779, 0.055, 17.028], [-1.756, 4.106, 17.028], [-2.761, 1.211, 17.028], [-3.762, -1.683, 17.029], [-3.766, 6.427, 17.03], [-4.77, 3.525, 17.026], [-5.103, 5.267, 18.831], [-6.44, 4.108, 18.83], [-4.099, 0.054, 18.828], [-5.436, -1.105, 18.832], [-5.102, -2.843, 18.831], [-6.44, -4.0, 18.832], [-8.113, 4.688, 18.827], [-9.45, 3.53, 18.83], [-9.117, 1.793, 18.83], [-2.426, 7.586, 18.831], [-6.107, 2.371, 18.831], [-7.444, 1.212, 18.83], [-7.109, -0.526, 18.83], [-8.446, -1.684, 18.831], [-8.111, -3.421, 18.828], [-1.423, 2.372, 18.831], [-1.088, 0.635, 18.83], [-2.426, -0.525, 18.832], [-4.099, 8.165, 18.831], [-5.437, 7.006, 18.828], [-2.092, 5.847, 18.83], [-3.431, 4.689, 18.83], [-3.097, 2.95, 18.83], [-4.434, 1.792, 18.832], [-6.776, 5.848, 20.638], [-5.772, 0.634, 20.64], [-6.775, -2.262, 20.641], [-7.778, -5.158, 20.64], [-2.764, 9.323, 20.641], [-7.778, 2.953, 20.639], [-8.782, 0.055, 20.641], [-1.758, 4.11, 20.639], [-2.761, 1.215, 20.639], [-3.766, -1.683, 20.64], [-3.766, 6.427, 20.64], [-4.769, 3.53, 20.638], [-5.105, 5.27, 22.449], [-6.442, 4.11, 22.45], [-4.101, 0.056, 22.45], [-5.438, -1.102, 22.452], [-5.104, -2.84, 22.45], [-6.442, -3.998, 22.45], [-8.114, 4.689, 22.449], [-9.451, 3.531, 22.45], [-9.117, 1.793, 22.45], [-2.427, 7.587, 22.45], [-6.108, 2.371, 22.451], [-7.444, 1.214, 22.45], [-7.11, -0.523, 22.45], [-8.447, -1.681, 22.45], [-8.113, -3.42, 22.45], [-1.425, 2.372, 22.449], [-1.092, 0.635, 22.448], [-2.429, -0.524, 22.45], [-4.101, 8.166, 22.45], [-5.439, 7.008, 22.448], [-2.093, 5.849, 22.448], [-3.432, 4.69, 22.45], [-3.098, 2.95, 22.45], [-4.435, 1.792, 22.45], [-6.782, 5.85, 24.253], [-5.774, 0.634, 24.263], [-6.776, -2.261, 24.259], [-7.778, -5.16, 24.253], [-2.761, 9.326, 24.254], [-7.782, 2.951, 24.253], [-8.778, 0.06, 24.258], [-1.756, 4.111, 24.251], [-2.761, 1.209, 24.257], [-3.768, -1.68, 24.258], [-3.768, 6.431, 24.249], [-4.773, 3.528, 24.249]]}}, {"contact_face": "(10-10)", "contact_strains_percent": [-2.1, -5.0], "area_angstrom2": 41.8, "formula": "B32Ge44Zr20", "electron_barrier_eV": 0.73, "hole_barrier_eV": -0.07, "interface_energy_J_per_m2": 1.68, "k_mesh": [4, 4, 1], "largest_force_eV_per_angstrom": 0.067, "relaxation_settled": true, "thickest_mixed_layer_angstrom": 0.0, "contact_atoms": 52, "contact_atoms_over_3.6_angstrom_from_the_semiconductors": 36, "structure_from_the_learned_potential": {"lattice_angstrom": [[0.0, 6.951, 0.0], [-6.02, -3.476, 0.0], [0.95, -1.77, 37.118]], "species": ["Zr", "Zr", "Zr", "Zr", "B", "B", "B", "B", "B", "B", "B", "B", "Zr", "Zr", "Zr", "Zr", "Ge", "Ge", "Ge", "Ge", "Ge", "Ge", "Ge", "Ge", "Ge", "Ge", "Ge", "Ge", "Ge", "Ge", "Ge", "Ge", "Ge", "Ge", "Ge", "Ge", "Ge", "Ge", "Ge", "Ge", "Ge", "Ge", "Ge", "Ge", "Ge", "Ge", "Ge", "Ge", "Ge", "Ge", "Ge", "Ge", "Ge", "Ge", "Ge", "Ge", "Ge", "Ge", "Ge", "Ge", "Zr", "Zr", "Zr", "Zr", "B", "B", "B", "B", "B", "B", "B", "B", "Zr", "Zr", "Zr", "Zr", "B", "B", "B", "B", "B", "B", "B", "B", "Zr", "Zr", "Zr", "Zr", "B", "B", "B", "B", "B", "B", "B", "B"], "cartesian_positions_angstrom": [[-2.034, 0.122, -15.787], [-5.045, -1.616, -15.787], [-0.523, 4.467, -15.776], [-3.543, 2.722, -15.776], [-2.787, 4.9, -14.863], [-1.281, 2.291, -14.849], [-5.794, 3.158, -14.809], [-4.295, 0.559, -14.795], [-2.031, 3.595, -14.037], [-3.539, -0.746, -14.028], [-0.526, 0.988, -14.023], [-5.043, 1.859, -13.909], [-4.243, 4.079, -12.968], [-1.348, 5.749, -12.964], [-2.72, 1.432, -12.915], [-5.84, -0.369, -12.91], [-5.06, 1.889, -11.51], [-2.072, 3.632, -11.078], [-3.543, -0.725, -11.062], [-0.379, 0.744, -11.049], [-3.939, -0.066, -8.661], [-0.009, 0.077, -8.65], [-2.014, 3.486, -8.622], [-5.984, 1.168, -7.875], [-2.006, 1.172, -7.771], [-4.004, 4.626, -7.753], [-2.007, 1.158, -5.325], [-4.013, -2.317, -5.325], [0.0, 4.634, -5.325], [0.0, 2.317, -4.506], [-2.007, 5.793, -4.506], [-4.013, 2.317, -4.506], [0.0, 2.317, -2.048], [-2.007, -1.158, -2.048], [-4.013, 2.317, -2.048], [-4.013, 0.0, -1.229], [0.0, 6.951, -1.229], [-2.007, 3.476, -1.229], [-4.013, 0.0, 1.229], [0.0, 0.0, 1.229], [-2.007, 3.476, 1.229], [-2.007, 1.158, 2.048], [-4.013, 4.634, 2.048], [0.0, 4.634, 2.048], [-2.007, 1.158, 4.506], [-4.013, -2.317, 4.506], [0.0, 4.634, 4.506], [0.0, 2.317, 5.325], [-2.007, 5.793, 5.325], [-4.013, 2.317, 5.325], [-4.013, 2.31, 7.752], [-2.019, -1.145, 7.771], [-0.024, 2.296, 7.874], [-4.02, 0.018, 8.624], [-2.069, 3.528, 8.641], [-5.999, 3.385, 8.662], [-2.452, 4.159, 11.042], [-5.624, 2.695, 11.057], [-4.118, 0.137, 11.077], [-1.11, 1.853, 11.518], [-4.779, -2.075, 12.908], [-1.878, -0.401, 12.914], [-0.28, 4.046, 12.966], [-3.411, 2.242, 12.973], [-1.085, 1.826, 13.909], [-2.588, 4.431, 14.025], [-5.6, 2.697, 14.032], [-4.093, 0.086, 14.04], [-0.335, 0.527, 14.797], [-1.834, 3.125, 14.811], [-3.341, -1.217, 14.852], [-4.848, 1.391, 14.868], [-5.604, -0.786, 15.776], [-2.583, 0.958, 15.777], [-1.086, 5.302, 15.788], [-4.095, 3.565, 15.788], [-0.333, 0.526, 16.729], [-3.343, -1.214, 16.744], [-1.834, 3.126, 16.729], [-4.846, 1.39, 16.745], [-1.084, 1.826, 17.626], [-4.094, 0.088, 17.634], [-2.589, 4.433, 17.629], [-5.599, 2.695, 17.629], [-3.342, 2.26, 18.558], [-0.332, 3.998, 18.558], [-4.847, -2.083, 18.558], [-1.837, -0.345, 18.558], [-1.084, 1.826, 19.487], [-4.094, 0.088, 19.495], [-2.589, 4.433, 19.491], [-5.599, 2.694, 19.491], [-1.835, 3.128, 20.375], [-4.844, 1.388, 20.391], [-3.343, -1.212, 20.392], [-0.332, 0.524, 20.376]]}, "structure_relaxed_in_r2scan": {"lattice_angstrom": [[0.0, 6.951, 0.0], [-6.02, -3.476, 0.0], [0.9, -1.738, 37.199]], "species": ["Zr", "Zr", "Zr", "Zr", "B", "B", "B", "B", "B", "B", "B", "B", "Zr", "Zr", "Zr", "Zr", "Ge", "Ge", "Ge", "Ge", "Ge", "Ge", "Ge", "Ge", "Ge", "Ge", "Ge", "Ge", "Ge", "Ge", "Ge", "Ge", "Ge", "Ge", "Ge", "Ge", "Ge", "Ge", "Ge", "Ge", "Ge", "Ge", "Ge", "Ge", "Ge", "Ge", "Ge", "Ge", "Ge", "Ge", "Ge", "Ge", "Ge", "Ge", "Ge", "Ge", "Ge", "Ge", "Ge", "Ge", "Zr", "Zr", "Zr", "Zr", "B", "B", "B", "B", "B", "B", "B", "B", "Zr", "Zr", "Zr", "Zr", "B", "B", "B", "B", "B", "B", "B", "B", "Zr", "Zr", "Zr", "Zr", "B", "B", "B", "B", "B", "B", "B", "B"], "cartesian_positions_angstrom": [[-1.97, 0.034, -15.81], [-4.979, -1.703, -15.812], [-0.463, 4.382, -15.802], [-3.476, 2.638, -15.802], [-2.724, 4.814, -14.88], [-1.215, 2.206, -14.882], [-5.728, 3.071, -14.833], [-4.232, 0.472, -14.834], [-1.968, 3.51, -14.046], [-3.476, -0.832, -14.035], [-0.465, 0.9, -14.036], [-4.979, 1.772, -13.934], [-4.189, 3.994, -12.986], [-1.286, 5.665, -12.972], [-2.648, 1.348, -12.985], [-5.776, -0.45, -12.978], [-4.968, 1.769, -11.497], [-1.989, 3.484, -11.068], [-3.54, -0.682, -11.068], [-0.369, 0.755, -11.059], [-3.975, -0.073, -8.655], [-0.037, 0.07, -8.652], [-2.031, 3.455, -8.608], [-6.005, 1.162, -7.867], [-2.029, 1.144, -7.757], [-4.021, 4.613, -7.755], [-2.007, 1.158, -5.325], [-4.013, -2.317, -5.325], [0.0, 4.634, -5.325], [0.0, 2.317, -4.506], [-2.007, 5.793, -4.506], [-4.013, 2.317, -4.506], [0.0, 2.317, -2.048], [-2.007, -1.158, -2.048], [-4.013, 2.317, -2.048], [-4.013, 0.0, -1.229], [0.0, 6.951, -1.229], [-2.007, 3.476, -1.229], [-4.013, 0.0, 1.229], [0.0, 0.0, 1.229], [-2.007, 3.476, 1.229], [-2.007, 1.158, 2.048], [-4.013, 4.634, 2.048], [0.0, 4.634, 2.048], [-2.007, 1.158, 4.506], [-4.013, -2.317, 4.506], [0.0, 4.634, 4.506], [0.0, 2.317, 5.325], [-2.007, 5.793, 5.325], [-4.013, 2.317, 5.325], [-3.997, 2.348, 7.756], [-2.004, -1.12, 7.756], [-0.022, 2.333, 7.867], [-3.995, 0.04, 8.608], [-2.054, 3.568, 8.658], [-5.988, 3.426, 8.649], [-2.508, 4.215, 11.063], [-5.671, 2.776, 11.063], [-4.047, 0.02, 11.068], [-1.077, 1.764, 11.498], [-4.762, -2.123, 12.974], [-1.858, -0.453, 12.986], [-0.272, 3.992, 12.972], [-3.399, 2.193, 12.98], [-1.068, 1.771, 13.931], [-2.572, 4.375, 14.031], [-5.583, 2.644, 14.034], [-4.08, 0.033, 14.043], [-0.32, 0.472, 14.832], [-1.817, 3.071, 14.829], [-3.325, -1.27, 14.877], [-4.834, 1.337, 14.878], [-5.586, -0.838, 15.8], [-2.572, 0.905, 15.799], [-1.069, 5.246, 15.809], [-4.078, 3.51, 15.807], [-0.32, 0.474, 16.758], [-3.327, -1.268, 16.768], [-1.819, 3.07, 16.757], [-4.831, 1.336, 16.769], [-1.069, 1.772, 17.655], [-4.079, 0.034, 17.662], [-2.574, 4.377, 17.656], [-5.584, 2.643, 17.656], [-3.326, 2.206, 18.598], [-0.316, 3.944, 18.597], [-4.832, -2.138, 18.598], [-1.822, -0.399, 18.597], [-1.069, 1.772, 19.534], [-4.079, 0.034, 19.54], [-2.574, 4.381, 19.54], [-5.584, 2.639, 19.539], [-1.821, 3.074, 20.427], [-4.829, 1.333, 20.437], [-3.329, -1.264, 20.439], [-0.317, 0.47, 20.427]]}}], "notes_on_the_results": {"notes": ["at electron barriers under 0.28 eV the Fermi level is inside r²SCAN's own conduction band, whose electrons may hold the barrier up", "at hole barriers under 0.02 eV the Fermi level is inside r²SCAN's own valence band, whose holes may hold the barrier up", "the search could add or remove atoms at the chemical potentials given, as if from a reservoir, and the interface energy includes what that gained; had the two crystals been their only source, with pure elements left over, the same cells would give 3.05 J/m², or less if those elements reacted in turn"]}, "run_times": ["structure search with the learned potential PET-MAD, 5 runs (96 to 264 atoms): 468 to 1,954 s each on 16 vCPUs (AMD EPYC, Intel Xeon).", "r²SCAN relaxation in our DFT code, 2 runs (96 to 172 atoms): 107 to 172 s each on 16 vCPUs (AMD EPYC, Intel Xeon).", "r²SCAN single point in our DFT code (172 atoms): 2,076 s on 16 vCPUs (Intel Xeon).", "r²SCAN relaxation in our DFT code (264 atoms): 662 s on 60 vCPUs (AMD EPYC).", "r²SCAN single point in our DFT code (264 atoms): 316 s on 60 vCPUs (Intel Xeon).", "r²SCAN single point in our DFT code (96 atoms): 125 s on 16 vCPUs (AMD EPYC)."]}